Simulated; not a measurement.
{"formula": "Cd3BeS4", "space_group": "P-43m", "property": "point defect", "of": {"defect": "interstitial Cd"}, "method": {"name": "HSE06 supercell at one k-point, with the atoms held where r²SCAN left them after a search in PBEsol, and corrected for its size", "program": "VASP 6.6.1, with our DFT code for the band gap and the permittivities, and pydefect 0.10.1 for the correction"}, "notes": ["Only its likeliest places were calculated, so a lower one may have been missed. Only the nearest neighbours are listed, so longer bonds may be left out.", "The remaining notes are on the crystal's structure and ground state.", "The gap in r²SCAN is typically 20 to 30% too narrow, by our tests."], "caution": "Some of these results are doubtful; see the notes after them.", "values": {"host_band_gap_eV": 2.76, "stable_charges": null, "transition_levels": [{"charges": "+2/0", "above_valence_band_eV": null, "below_conduction_band_eV": null}]}, "structure": {"cell": {"a": 5.616}, "sites": [["Cd", "3c", 0, 0.5, 0.5], ["Be", "1a", 0, 0, 0], ["S", "4e", 0.2216, 0.2216, 0.2216]], "relaxed_in": "r²SCAN", "starting_structure": "a calculated one from the Alexandria database"}, "ground_state": {"method": "r²SCAN", "program": "our DFT code", "energy_above_hull_meV_per_atom": 51, "magnetic_order": "none"}, "notes_on_the_results": {"notes": ["Charges from +2 to −4 were calculated, in a supercell of 48 atoms whose images lie 9.7 Å apart. There, at one mean-value k-point, away from Γ, VASP relaxed 16 defect structures with PBEsol, and then, with r²SCAN, the best at each charge that the defect held. A relaxation stops, often at its first step in the second functional, once it is predicted to gain under 4 meV more in the first or 8 meV in the second, and that gain is counted. One that runs out of steps may have up to 50 meV left. The size correction (after Kumagai and Oba) uses a static permittivity of 9.0.", "VASP then ran HSE06 on two of the defect's structures and on the perfect cell, with the atoms held. Those are the states that were stable in r²SCAN or might become so, and the hybrid hasn't tested any other charge. The valence-band top is the perfect cell's highest level, moved by r²SCAN's step from its k-point to the true top, and the gap of 2.8 eV is HSE06's by our DFT code.", "As the Fermi level rises through the gap, the defect's charge seems to go from +2 to 0. (+2/0) isn't settled: at a charge of +1, the search for a trapped electron found only one that has at most a quarter of its orbital on any one atom, and whose depth this method can't give. Such a carrier can still be a small polaron that one atom shares with its neighbours. By r²SCAN or r²SCAN+rVV10, with the self-interaction taken out, most that we examined had over two thirds of their orbital on seven atoms. Whatever that state's energy, the charges +2 and 0 cross 2.06 eV above the valence-band top and 0.69 eV below the conduction-band bottom. The charge of 0 may not be stable at all, since the state at a charge of +1 may lie lower. No negative state was found to be stable in the gap.", "Counting from the valence-band top, the study from r²SCAN's energies, in the same gap, has (+2/0) unsettled at 1.95 eV.", "At a charge of +2, it has 4 S at 2.48 Å and 2 Be at 2.94 Å. At a charge of 0, it has 6 Cd at 2.84 to 2.90 Å and 4 S at 2.91 Å.", "HSE06 often makes so wide a gap too narrow, by a few tenths of an eV or, in the widest, by over 2 eV, so levels may lie further from one edge or both than is given, and one just inside the true gap may be missed."], "on_the_method": {"known_error": "This sort of defect wasn't checked systematically, but donors' levels deeper than 0.1 eV were 0.3 eV from measured ones on average, and anion vacancies' 0.5 eV."}}, "run_times": {"this_property": ["Our DFT code, r²SCAN single point (8 atoms, 54 k-points): 6 s on 4 vCPUs (AMD EPYC).", "Our DFT code, HSE06 single point with band energies (8 atoms, 54 k-points, bands at 2 k-points): 23 s on 16 vCPUs (AMD EPYC).", "Our DFT code, r²SCAN single point with band energies (8 atoms, 5×5×5 k-mesh, bands at 4 k-points): 6 s on 4 vCPUs (AMD EPYC).", "Our DFT code, r²SCAN DFPT Γ-point phonons, permittivity and Born charges with their ground state (8 atoms, 5×5×5 k-mesh, further k-points of its own for the field's response): 24 s on 16 vCPUs (AMD EPYC).", "pydefect, finite-size charge corrections, 25 runs: 2 to 3 s each on 4 vCPUs, summing to 55 s.", "Its runs, timed or not, include those on the perfect crystal, and the semilocal search for the defect's structures."]}}